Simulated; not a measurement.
{"formula": "Ca3Sc2(SeO3)6", "space_group": "R-3c", "property": "relaxed structure and formation energy", "method": {"name": "r²SCAN", "program": "dft", "known_error": "On oxides and halides in our tests, it missed measured formation enthalpies by 0.07 eV per atom and volumes by 1% on average. Its competing phases and elements may have used any of our builds. Put on one zero, their energies agreed within 0.13 meV per atom in nine of ten, but about one magnetic run in fifty ended in another state."}, "notes": ["A learned potential took the relaxation's first steps, and DFT finished it. No distortion of lower symmetry was looked for, except any that an order of spins or orbitals brings, so the crystal may be unstable against one.", "The hull is built from a list of measured and predicted phases of these elements, in the same method. Most of those were relaxed by a learned potential and then loosely by DFT, which in a few left the potential's cell as it was.", "In our tests the cohesive energies of 22 transition metals missed by 0.4 eV per atom on average, and a compound carries its elements' errors in proportion.", "A label such as Sc1 counts that element's sites, in the structure's order.", "Our list of phases has no other structure of this formula, so none was compared.", "The gap in r²SCAN is typically 20 to 30% too narrow, by our tests."], "values": {"formation_energy_eV_per_atom": -1.999, "energy_above_hull_meV_per_atom": 0, "cohesive_energy_eV_per_atom": 4.78, "band_gap_eV": 4.35, "gap_is_direct": true, "least_direct_gap_eV": 4.35, "density_g_per_cm3": 3.75, "volume_Å3_per_atom": 14.83, "magnetic_order": "none", "dimensions_of_bonding": 3, "is_polar": false, "nearest_neighbours_Å": {"Se–O": 1.67, "Sc–O": 2.1, "Ca–O": 2.43}, "neighbours": {"Ca": "8 O (2 at 2.43, 4 at 2.51 and 2 at 2.57 Å) [CaO₈ triangular dodecahedron]", "Sc1 and Sc2": "6 O at 2.10 to 2.11 Å [ScO₆ octahedron, angles 87 to 96°]", "Se": "3 O (1 at 1.67, 1 at 1.72 and 1 at 1.74 Å) [SeO₃ trigonal pyramid]", "O1": "1 Se at 1.67 Å and 2 Ca at 2.43 and 2.57 Å", "O2 and O3": "1 Se at 1.72 to 1.74 Å, 1 Sc at 2.10 to 2.11 Å (Se–O–Sc 117 to 124°) and 1 Ca at 2.51 Å"}, "shortest_distances_of_other_pairs_Å": {"Ca–Sc": 3.55}, "lowest_mixture_of_other_formulas": [{"formula": "CaSeO3", "space_group": "P2_1/c", "share_of_atoms": 0.517, "formation_energy_eV_per_atom": -2.038, "structure_is_from": "the Materials Project"}, {"formula": "Sc2(SeO3)3", "space_group": "P6_3/m", "share_of_atoms": 0.483, "formation_energy_eV_per_atom": -1.937, "structure_is_from": "the Materials Project"}], "energy_above_that_mixture_meV_per_atom": -10}, "structure": {"cell": {"a": 8.612, "c": 40.181}, "sites": [["Ca", "18e", 0.4117, 0, 0.25], ["Sc", "6a", 0, 0, 0.25], ["Sc", "6b", 0, 0, 0], ["Se", "36f", 0.0146, 0.3013, 0.8022], ["O", "36f", 0.0643, 0.232, 0.3925], ["O", "36f", 0.0688, 0.2184, 0.0316], ["O", "36f", 0.1018, 0.2264, 0.2184]], "relaxed_in": "r²SCAN", "before_relaxation": {"source": "a guess, made by putting other elements into another crystal's structure, and relaxing or resizing it with learned potentials", "space_group": "R-3c", "cell": {"a": 8.657, "c": 40.047}, "sites": [["Ca", "18e", 0.4116, 0, 0.25], ["Sc", "6a", 0, 0, 0.25], ["Sc", "6b", 0, 0, 0], ["Se", "36f", 0.0128, 0.3005, 0.8023], ["O", "36f", 0.0628, 0.2324, 0.3923], ["O", "36f", 0.0675, 0.2169, 0.0318], ["O", "36f", 0.1013, 0.2257, 0.2183]]}}, "notes_on_the_results": {"notes": ["Through its 8 O, Ca shares edges with 1 Sc and 2 Se, and corners with 4 Ca, 2 Sc and 4 Se. Through its 6 O, Sc1 shares edges with 3 Ca, and corners with 6 Se. Through its 6 O, Sc2 shares corners with 6 Ca and 6 Se. Through its 3 O, Se shares an edge with 1 Ca, and corners with 2 Ca and 2 Sc.", "The formation energy is relative to fcc Ca, hcp Sc (ferromagnetic in r²SCAN, unlike the real metal; the moments lower that metal by about 40 meV per Sc atom), trigonal Se and O₂ molecules.", "The relaxed crystal is itself among the listed phases, one built by analogy with a form of Ca₃Fe₂Se₆O₁₈.", "No moments survive from a start with parallel spins.", "The band gap is direct, at Γ."]}, "run_times": {"relaxation_and_ground_state": ["The learned potential PET-MAD, first guess at the structure, which DFT may not use (58 atoms): 23 s on 4 vCPUs (AMD EPYC).", "r²SCAN single point, 2 runs (58 atoms): 9 s (49 k-points) and 16 s (16 k-points, spin-polarised) on 16 vCPUs (AMD EPYC).", "r²SCAN relaxation (58 atoms, 16 k-points, 6 steps): 17 s on 16 vCPUs (AMD EPYC).", "r²SCAN single point with band energies, 2 runs (58 atoms, 16 k-points): 16 s (bands at 10 k-points) and 30 s (bands at 20 k-points) on 16 vCPUs (AMD EPYC).", "Together these used 25 vCPU-minutes."]}}